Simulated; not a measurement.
{"material": "Hf₂Pd on GaAs(001)", "family": "metallic compounds on III–V and II–VI semiconductors", "design": {"semiconductor": "GaAs", "face": "(001)", "contact": "Hf2Pd"}, "name": "Hf₂Pd on GaAs(001)", "semiconductor": "GaAs", "semiconductor_face": "(001)", "contact": "Hf2Pd", "contact_structure": "relaxed from COD 1522586", "contact_space_group": "I4/mmm", "spin": "none, so any magnetic order is left out", "terminating_element": null, "segregated_element": null, "method": "Periodic cells of alternating semiconductor and contact, each with two interfaces and its own orientation of the contact, which takes the strain. The learned potential PET-MAD chose each cell's endings and arrangement. Our DFT code then relaxed all but the semiconductor's middle in r²SCAN (PAW, 480 eV). A barrier joins r²SCAN's Fermi level to the bulk's HSE06 band edges through the electrostatic potential in that middle, with spin–orbit coupling in the valence edge. It and the interface energy are means of the cell's two interfaces. The interface energy is against the bulk semiconductor and the strained contact, whose strain energy is the learned potential's, at the chemical potentials given, which are in the middle of any range that is left free, and against the pure element for any added atoms. That with no reservoir has each cell at the potentials that favour it least, of those that the two crystals allow. A relaxation has settled once its forces are under 0.12 eV/Å and the next step promises under 0.03 eV, or once they are under 0.35 eV/Å and two steps have gained under 0.03 eV.", "check_against_measurements": {"summary": "This method failed its comparison with measurements on such contacts. Against 47 published barriers of cleanly laid contacts on III–V crystals, nearly all pure metals and two on an antimony-covered face, it was 0.30 eV off (root mean square), and 0.19 eV too low on average. The difference between two contacts on one crystal was 0.22 eV off, which is worse than the 0.17 eV of predicting none, though the difference between two semiconductors under one metal did beat that. These compounds, the ordered alloys and interface energies are unchecked. So these values are this method's, and aren't known to be a real contact's.", "properties": {}}, "notes": ["with one cell, the barrier is that of the arrangement found, and another search could give a different one", "arsenic's chemical potential is against its layers as r²SCAN relaxed them, which lie much further apart than in grey arsenic", "every interface is clean and at 0 K; the search lets the outer 3 to 4 Å of each crystal mix, which for a reactive metal can take up most or all of the contact, as that may be only 11 Å thick", "the search is short and can miss the lowest arrangement, and the barriers have no image lowering or band bending", "the k-mesh is shifted to leave out the zone's centre, so states at a band's very edge aren't sampled; a negative barrier means that the Fermi level lies in the band, and its size is rough", "VASP supplied the band edges' small steps from the k-mesh to the true extrema, and the spin–orbit shift"], "caution": "Some of these results are doubtful; see the notes after them.", "electron_barrier_eV": 0.49, "hole_barrier_eV": 0.73, "hse06_band_gap_eV": 1.23, "interface_energy_J_per_m2": 0.24, "interface_energy_with_no_reservoir_J_per_m2": 0.63, "values_are": "means over the cells", "cells_without_a_result": 0, "barrier_standard_error_eV": 0.14, "barrier_standard_error_is": "from the 0.14 eV by which such a contact's cells usually scatter", "chemical_potentials_against_the_elements_eV": {"Ga": -0.45, "As": -0.45, "Hf": -0.39, "Pd": -0.78}, "cells": [{"contact_face": "(001)", "contact_strains_percent": [-3.0, -3.0], "area_angstrom2": 80.4, "formula": "As46Ga40Hf51Pd24", "electron_barrier_eV": 0.49, "hole_barrier_eV": 0.73, "interface_energy_J_per_m2": 0.24, "rough_electron_barriers_at_the_semiconductors_upper_and_lower_faces_from_the_field_in_its_middle_eV": [0.36, 0.62], "k_mesh": [4, 4, 1], "largest_force_eV_per_angstrom": 0.103, "relaxation_settled": true, "thickest_mixed_layer_angstrom": 0.8, "contact_atoms": 75, "contact_atoms_over_3.6_angstrom_from_the_semiconductors": 49, "structure_from_the_learned_potential": {"lattice_angstrom": [[4.01, 8.019, 0.0], [-8.019, 4.01, 0.0], [-4.311, -0.144, 41.745]], "species": ["Pd", "Pd", "Pd", "Pd", "Pd", "Pd", "Pd", "Pd", "Hf", "Hf", "Hf", "Hf", "Hf", "Hf", "Hf", "Hf", "As", "As", "As", "As", "As", "As", "Hf", "Ga", "Ga", "Ga", "Ga", "Ga", "As", "As", "As", "As", "As", "Ga", "Ga", "Ga", "Ga", "Ga", "As", "As", "As", "As", "As", "Ga", "Ga", "Ga", "Ga", "Ga", "As", "As", "As", "As", "As", "Ga", "Ga", "Ga", "Ga", "Ga", "As", "As", "As", "As", "As", "Ga", "Ga", "Ga", "Ga", "Ga", "As", "As", "As", "As", "As", "Ga", "Ga", "Ga", "Ga", "Ga", "As", "As", "As", "As", "As", "Ga", "Ga", "Ga", "Ga", "Ga", "As", "As", "As", "As", "As", "Ga", "Ga", "Ga", "Ga", "Hf", "Hf", "Ga", "As", "As", "As", "As", "As", "Hf", "Hf", "Hf", "Hf", "Hf", "Hf", "Hf", "Hf", "Pd", "Pd", "Pd", "Pd", "Pd", "Pd", "Pd", "Pd", "Hf", "Hf", "Hf", "Hf", "Hf", "Hf", "Hf", "Hf", "Hf", "Hf", "Hf", "Hf", "Hf", "Hf", "Hf", "Hf", "Pd", "Pd", "Pd", "Pd", "Pd", "Pd", "Pd", "Pd", "Hf", "Hf", "Hf", "Hf", "Hf", "Hf", "Hf", "Hf", "Hf", "Hf", "Hf", "Hf", "Hf", "Hf", "Hf", "Hf"], "cartesian_positions_angstrom": [[-3.865, 4.127, -15.399], [2.066, 6.262, -15.302], [1.134, 9.36, -15.236], [-5.127, 7.406, -15.177], [0.016, 2.346, -15.15], [-0.948, 5.162, -15.143], [-3.072, 11.378, -15.128], [-2.051, 8.155, -14.947], [-3.198, 6.087, -13.629], [0.177, 7.255, -13.566], [-1.036, 10.309, -13.588], [-4.018, 9.372, -13.361], [-6.126, 5.308, -13.291], [3.038, 8.372, -13.296], [1.024, 4.256, -13.128], [-2.046, 3.188, -13.122], [-1.165, 5.574, -11.978], [-4.207, 4.181, -11.844], [2.156, 6.38, -11.78], [-4.58, 7.309, -11.66], [0.459, 9.163, -11.643], [0.011, 2.171, -11.458], [-1.983, 8.05, -11.346], [-2.4, 10.892, -11.119], [-1.924, 1.916, -9.874], [-6.062, 6.287, -9.853], [1.35, 6.064, -9.512], [-1.089, 5.94, -9.499], [-6.066, 4.039, -8.822], [-1.983, 8.122, -8.638], [-1.977, 3.938, -8.492], [2.042, 8.055, -8.364], [1.999, 4.092, -8.309], [-4.072, 3.996, -7.222], [-7.908, 3.988, -7.13], [-3.91, 7.988, -7.103], [-0.048, 8.103, -7.079], [-0.035, 3.94, -6.964], [-4.037, 2.065, -5.676], [-4.014, 5.972, -5.716], [-3.971, 10.008, -5.694], [0.016, 1.929, -5.629], [-0.02, 6.043, -5.68], [2.005, 6.015, -4.253], [-2.005, 2.005, -4.253], [-2.005, 6.015, -4.253], [-2.005, 10.024, -4.253], [-6.015, 6.015, -4.253], [2.005, 8.019, -2.835], [-2.005, 4.01, -2.835], [-2.005, 8.019, -2.835], [-6.015, 4.01, -2.835], [2.005, 4.01, -2.835], [-4.01, 8.019, -1.418], [4.01, 8.019, -1.418], [0.0, 4.01, -1.418], [0.0, 8.019, -1.418], [-4.01, 4.01, -1.418], [-4.01, 10.024, 0.0], [0.0, 2.005, 0.0], [0.0, 6.015, 0.0], [-4.01, 2.005, 0.0], [-4.01, 6.015, 0.0], [-2.005, 6.015, 1.418], [-2.005, 10.024, 1.418], [-6.015, 6.015, 1.418], [2.005, 6.015, 1.418], [-2.005, 2.005, 1.418], [-2.005, 8.019, 2.835], [-6.015, 4.01, 2.835], [2.005, 4.01, 2.835], [2.005, 8.019, 2.835], [-2.005, 4.01, 2.835], [0.0, 4.01, 4.253], [0.0, 8.019, 4.253], [-4.01, 4.01, 4.253], [-4.01, 8.019, 4.253], [0.0, 0.0, 4.253], [-0.04, 5.996, 5.648], [-3.956, 2.019, 5.672], [-3.993, 6.005, 5.706], [-4.036, 10.004, 5.692], [0.011, 2.039, 5.698], [-1.966, 10.025, 7.019], [1.916, 5.992, 7.074], [-5.995, 6.097, 7.112], [-1.987, 5.93, 7.124], [-1.974, 2.121, 7.142], [-6.049, 4.013, 8.404], [1.979, 8.066, 8.399], [-1.975, 7.945, 8.532], [1.796, 4.037, 8.6], [-1.878, 4.052, 8.848], [-4.035, 8.91, 9.438], [-4.044, 11.354, 9.552], [-4.122, 3.932, 9.853], [0.065, 8.168, 9.871], [-2.496, 6.22, 11.075], [1.93, 3.992, 11.305], [-1.015, 3.477, 11.4], [0.473, 6.362, 11.494], [-0.134, 10.034, 11.482], [-5.13, 5.488, 11.65], [3.618, 8.049, 11.837], [-3.52, 8.738, 11.917], [-2.221, 11.02, 13.088], [-3.288, 4.03, 13.206], [-1.206, 8.079, 13.234], [0.654, 2.017, 13.256], [1.668, 9.101, 13.314], [2.66, 6.11, 13.476], [-0.498, 5.085, 13.573], [-4.186, 6.935, 13.78], [1.602, 3.996, 14.946], [-3.131, 9.214, 15.143], [-5.461, 4.907, 15.094], [-1.283, 2.933, 15.114], [-0.276, 10.125, 15.144], [3.723, 8.058, 15.218], [0.728, 7.182, 15.246], [-2.125, 6.331, 15.41], [2.751, 6.061, 16.947], [-4.308, 7.151, 17.015], [-1.236, 8.202, 17.061], [-0.204, 5.074, 16.962], [0.762, 2.104, 16.954], [-2.272, 11.117, 16.982], [-3.277, 4.147, 16.832], [1.751, 9.126, 16.974], [0.77, 7.107, 19.065], [1.741, 4.106, 19.121], [-3.279, 9.146, 19.11], [-2.259, 6.095, 19.011], [-1.273, 3.129, 19.041], [3.756, 8.119, 19.058], [-5.255, 5.109, 19.063], [-0.234, 10.19, 19.088], [-1.248, 8.104, 20.782], [-0.287, 5.136, 20.862], [2.749, 6.158, 20.899], [-4.216, 7.107, 20.832], [-3.229, 4.155, 20.924], [1.768, 9.128, 20.825], [0.705, 2.089, 20.846], [-2.289, 11.154, 20.921], [0.741, 7.142, 22.677], [1.739, 4.115, 22.603], [-3.26, 9.109, 22.652], [-2.242, 6.146, 22.683], [-1.255, 3.109, 22.672], [3.727, 8.137, 22.695], [-5.271, 5.148, 22.612], [-0.23, 10.11, 22.633], [-1.256, 8.154, 24.777], [-0.221, 5.108, 24.776], [2.721, 6.065, 24.741], [-4.312, 7.133, 24.76], [-3.291, 4.14, 24.735], [1.753, 9.151, 24.846], [0.766, 2.141, 24.746], [-2.216, 11.14, 24.69]]}, "structure_relaxed_in_r2scan": {"lattice_angstrom": [[4.01, 8.019, 0.0], [-8.019, 4.01, 0.0], [-4.305, -0.15, 41.758]], "species": ["Pd", "Pd", "Pd", "Pd", "Pd", "Pd", "Pd", "Pd", "Hf", "Hf", "Hf", "Hf", "Hf", "Hf", "Hf", "Hf", "As", "As", "As", "As", "As", "As", "Hf", "Ga", "Ga", "Ga", "Ga", "Ga", "As", "As", "As", "As", "As", "Ga", "Ga", "Ga", "Ga", "Ga", "As", "As", "As", "As", "As", "Ga", "Ga", "Ga", "Ga", "Ga", "As", "As", "As", "As", "As", "Ga", "Ga", "Ga", "Ga", "Ga", "As", "As", "As", "As", "As", "Ga", "Ga", "Ga", "Ga", "Ga", "As", "As", "As", "As", "As", "Ga", "Ga", "Ga", "Ga", "Ga", "As", "As", "As", "As", "As", "Ga", "Ga", "Ga", "Ga", "Ga", "As", "As", "As", "As", "As", "Ga", "Ga", "Ga", "Ga", "Hf", "Hf", "Ga", "As", "As", "As", "As", "As", "Hf", "Hf", "Hf", "Hf", "Hf", "Hf", "Hf", "Hf", "Pd", "Pd", "Pd", "Pd", "Pd", "Pd", "Pd", "Pd", "Hf", "Hf", "Hf", "Hf", "Hf", "Hf", "Hf", "Hf", "Hf", "Hf", "Hf", "Hf", "Hf", "Hf", "Hf", "Hf", "Pd", "Pd", "Pd", "Pd", "Pd", "Pd", "Pd", "Pd", "Hf", "Hf", "Hf", "Hf", "Hf", "Hf", "Hf", "Hf", "Hf", "Hf", "Hf", "Hf", "Hf", "Hf", "Hf", "Hf"], "cartesian_positions_angstrom": [[-3.878, 4.112, -15.37], [2.055, 6.226, -15.297], [1.113, 9.298, -15.22], [-5.126, 7.35, -15.185], [-0.002, 2.285, -15.162], [-0.95, 5.123, -15.157], [-3.076, 11.317, -15.111], [-2.077, 8.2, -14.929], [-3.157, 6.084, -13.648], [0.141, 7.227, -13.591], [-1.022, 10.305, -13.56], [-4.055, 9.333, -13.374], [-6.098, 5.3, -13.308], [3.061, 8.349, -13.229], [0.986, 4.217, -13.139], [-2.047, 3.18, -13.112], [-1.181, 5.548, -11.921], [-4.19, 4.194, -11.8], [2.07, 6.326, -11.795], [-4.567, 7.305, -11.621], [0.426, 9.148, -11.604], [0.013, 2.188, -11.465], [-1.993, 8.053, -11.323], [-2.68, 11.001, -11.331], [-1.943, 1.962, -9.874], [-6.072, 6.236, -9.818], [1.351, 6.084, -9.476], [-1.083, 5.951, -9.446], [-6.077, 3.979, -8.844], [-2.0, 8.15, -8.634], [-1.986, 3.954, -8.448], [2.048, 8.093, -8.353], [1.997, 4.077, -8.301], [-4.103, 4.003, -7.219], [-7.893, 3.986, -7.133], [-3.919, 7.988, -7.087], [-0.049, 8.116, -7.083], [-0.031, 3.937, -6.942], [-4.04, 2.071, -5.667], [-4.02, 5.976, -5.701], [-3.979, 10.011, -5.682], [0.019, 1.922, -5.619], [-0.017, 6.052, -5.672], [2.005, 6.015, -4.253], [-2.005, 2.005, -4.253], [-2.005, 6.015, -4.253], [-2.005, 10.024, -4.253], [-6.015, 6.015, -4.253], [2.005, 8.019, -2.835], [-2.005, 4.01, -2.835], [-2.005, 8.019, -2.835], [-6.015, 4.01, -2.835], [2.005, 4.01, -2.835], [-4.01, 8.019, -1.418], [4.01, 8.019, -1.418], [0.0, 4.01, -1.418], [0.0, 8.019, -1.418], [-4.01, 4.01, -1.418], [-4.01, 10.024, 0.0], [0.0, 2.005, 0.0], [0.0, 6.015, 0.0], [-4.01, 2.005, 0.0], [-4.01, 6.015, 0.0], [-2.005, 6.015, 1.418], [-2.005, 10.024, 1.418], [-6.015, 6.015, 1.418], [2.005, 6.015, 1.418], [-2.005, 2.005, 1.418], [-2.005, 8.019, 2.835], [-6.015, 4.01, 2.835], [2.005, 4.01, 2.835], [2.005, 8.019, 2.835], [-2.005, 4.01, 2.835], [0.0, 4.01, 4.253], [0.0, 8.019, 4.253], [-4.01, 4.01, 4.253], [-4.01, 8.019, 4.253], [0.0, 0.0, 4.253], [-0.044, 5.996, 5.636], [-3.946, 2.02, 5.653], [-4.005, 6.005, 5.694], [-4.034, 10.007, 5.695], [0.035, 2.03, 5.686], [-1.943, 10.035, 7.017], [1.904, 5.968, 7.073], [-5.987, 6.089, 7.137], [-1.999, 5.896, 7.115], [-1.959, 2.117, 7.112], [-5.983, 4.009, 8.432], [1.972, 8.06, 8.356], [-1.991, 7.937, 8.484], [1.786, 4.033, 8.624], [-1.825, 4.019, 8.783], [-4.031, 8.908, 9.412], [-4.037, 11.36, 9.505], [-4.031, 3.958, 9.888], [0.058, 8.141, 9.84], [-2.458, 6.15, 11.078], [1.885, 4.007, 11.364], [-1.065, 3.347, 11.484], [0.524, 6.456, 11.586], [-0.194, 10.001, 11.468], [-5.151, 5.552, 11.653], [3.665, 8.037, 11.799], [-3.513, 8.714, 11.87], [-2.233, 11.006, 13.111], [-3.367, 4.008, 13.157], [-1.25, 8.071, 13.255], [0.686, 1.965, 13.338], [1.654, 9.049, 13.238], [2.724, 6.118, 13.49], [-0.525, 5.056, 13.541], [-4.218, 6.953, 13.805], [1.57, 4.058, 14.913], [-3.155, 9.175, 15.167], [-5.399, 4.878, 15.125], [-1.349, 2.944, 15.045], [-0.278, 10.076, 15.138], [3.721, 8.061, 15.254], [0.72, 7.112, 15.219], [-2.156, 6.219, 15.405], [2.734, 6.026, 16.982], [-4.314, 7.104, 17.067], [-1.263, 8.121, 17.043], [-0.222, 5.043, 17.013], [0.759, 2.104, 16.986], [-2.276, 11.086, 16.99], [-3.278, 4.098, 16.871], [1.735, 9.098, 16.951], [0.759, 7.089, 19.046], [1.732, 4.075, 19.158], [-3.272, 9.115, 19.103], [-2.269, 6.055, 19.027], [-1.29, 3.076, 19.049], [3.744, 8.092, 19.009], [-5.266, 5.054, 19.062], [-0.242, 10.131, 19.049], [-1.248, 8.093, 20.803], [-0.291, 5.09, 20.878], [2.742, 6.123, 20.911], [-4.246, 7.07, 20.833], [-3.257, 4.081, 20.952], [1.75, 9.086, 20.833], [0.705, 2.053, 20.885], [-2.269, 11.097, 20.922], [0.729, 7.117, 22.702], [1.736, 4.084, 22.602], [-3.255, 9.08, 22.694], [-2.257, 6.104, 22.734], [-1.282, 3.065, 22.713], [3.722, 8.097, 22.731], [-5.272, 5.091, 22.656], [-0.242, 10.069, 22.705], [-1.266, 8.1, 24.811], [-0.229, 5.065, 24.748], [2.717, 6.04, 24.732], [-4.317, 7.1, 24.757], [-3.29, 4.095, 24.755], [1.753, 9.096, 24.864], [0.76, 2.111, 24.731], [-2.248, 11.1, 24.719]]}}], "notes_on_the_results": {"notes": ["in cell 1 the two interfaces together are rich in the semiconductor's anions, as the search could choose among a face's endings and add atoms; a real contact with fewer to draw on could have another barrier", "the search could add or remove atoms at the chemical potentials given, as if from a reservoir, and the interface energy includes what that gained; had the two crystals been their only source, with pure elements left over, the same cells would give 0.63 J/m², or less if those elements reacted in turn", "the calculated gap is 0.2 to 0.4 eV narrower than the measured one"]}, "run_times": ["structure search with the learned potential PET-MAD (161 atoms): 964 s on 16 vCPUs (AMD EPYC).", "r²SCAN relaxation in our DFT code (161 atoms): 1,067 s on 16 vCPUs (AMD EPYC).", "r²SCAN single point in our DFT code (161 atoms): 2,016 s on 60 vCPUs (Intel Xeon)."]}